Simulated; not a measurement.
{"reaction": "ZnMe(OtBu) → ZnMe(OH) + Me2C=CH2", "what": "Loss of an alkene from OtBu in (tert-butoxo)(methyl)zinc, in the gas", "ligands": {"Me": "methyl", "OtBu": "tert-butoxo", "OH": "hydroxo"}, "about": "Each species is calculated as one uncharged molecule in vacuum, in its lowest form found, whatever its form in a real solid, liquid or vapour. Molecules are chosen to fill series, and some have never been made.", "series": ["Loss of an alkene from X in ZnMeX, in the gas", "Loss of an alkene from OtBu in Zn(OtBu)Z, in the gas"], "method": {"program": "The DFT code, in Gaussian basis sets, with all electrons and scalar relativity (X2C).", "structures": "Shapes, conformers and spins were searched with the learned potential OrbMol-v2. The lowest few of each spin were then relaxed in PBE0-D3(BJ), which also gave the harmonic vibrations. That used x2c-TZVPPall on C and H, and the energies' basis on other atoms.", "energies": "Single points on those structures, each with a search for lower electronic states, in x2c-TZVPPall (quadruple zeta from K on) with added diffuse functions, and with no counterpoise correction. Open shells are unrestricted, and so is a singlet where that lowers it. Each species has the spin that is lowest in ωB97M-V, which is the main method. ωB97M(2) is a double hybrid.", "CCSD(T)": "On restricted Hartree–Fock orbitals, in x2c-TZVPPall, plus MP2's change on going to x2c-QZVPPall with added diffuse functions. Hf to Hg instead have cc-pwCVTZ-PP and cc-pwCVQZ-PP, with core potentials. The valence is correlated, with any shells just under it, and the rest is frozen. It isn't extrapolated to a complete basis.", "thermal_terms": "An ideal gas at 1 bar, of rigid rotors with PBE0-D3(BJ)'s unscaled harmonic vibrations. The entropy of modes under about 100 cm⁻¹ is damped by Grimme's formula. Only one conformer counts, so entropies and free energies of floppy molecules are rough. All the methods share these terms, and the spin–orbit shift.", "charges_and_bond_orders": "Intrinsic charges and spin populations come from the DFT code's own form of intrinsic atomic orbitals, and bond orders are Wiberg–Mayer indices in similar orbitals.", "spin_orbit_coupling": "Only degenerate radicals' first-order lowering is counted, from their PBE0 orbitals, or for a free atom from the DFT code's built-in PBE atom."}, "check_against_measurements": "This kind of step is unchecked, as the check had no such case. On 16 measured enthalpies of reductive elimination (of H2, CH4, SiH4 or a halogen, mostly from groups 13 and 14), ωB97M-V is off by a mean of 11 kJ/mol (3.7%), and passes the marks that were set beforehand.", "check_of_the_search": "Of 139 random reactions that were searched again, with 2.5 times the effort and other random starts, 0 of 263 species and 2 of 32 saddles came out over 4 kJ/mol lower. The largest fall in a barrier was 41 kJ/mol (13%). The reaction enthalpies moved by a mean of 0.1 kJ/mol (0.04%). That leaves out 1 whose repeat hadn't ended.", "products_less_reactants": {"enthalpy_at_298_K_kJ_per_mol": {"ωB97M-V": 56.4, "PBE0-D3(BJ)": 61.2, "r²SCAN-D4": 60.3, "ωB97M(2)": 61.0, "CCSD(T)": 60.9}, "agreement": "The 5 values agree on its sign. They span 5 kJ/mol, or 9% of ωB97M-V's.", "its_parts_kJ_per_mol": {"ωB97M-V electronic energy": 65.4, "spin–orbit shift": 0.0, "PBE0-D3(BJ) zero-point energy": -12.0, "heating to 298 K": 2.9}, "PBE0-D3(BJ)_entropy_at_298_K_J_per_mol_K": 174, "ωB97M-V_Gibbs_energy_at_1_bar_kJ_per_mol": {"298 K": 4, "500 K": -33, "700 K": -70}, "D3(BJ)_dispersion's_part_of_PBE0's_value_kJ_per_mol": 11.3}, "barrier": {"path": "One step, in the reactant's spin, in which a hydrogen moves from the alkyl group's second carbon to the ligand's donor atom, whose bond to that group breaks. No other mechanism was searched, and one may be faster.", "search": "It's the lowest found in 24 tries with the learned potential OrbMol-v2, refined in PBE0-D3(BJ). Only the potential's own saddle, which lies close by, was followed downhill to both sides.", "check_against_measurements": "This kind of step is unchecked, as the check had no such case. A check on 9 measured activation energies (of β-hydride elimination from alkyls of B, Al and Ga, and of the decay of SiH4, Si2H6 and GeH4) missed its marks, as only 5 gave a saddle in PBE0. With ωB97M-V added for such saddles, 9 of the same cases give one, and ωB97M-V is off by a mean of 10 kJ/mol (6.3%), and most on Si2H6, whose saddle lies under its products. Its changes between like molecules are 83% off, and too few are clear for a verdict.", "from_the_separate_reactants_to_the_saddle_without_tunnelling": {"enthalpy_at_298_K_kJ_per_mol": {"ωB97M-V": 252.6, "PBE0-D3(BJ)": 244.7, "r²SCAN-D4": 230.5, "ωB97M(2)": 252.4, "CCSD(T)": 257.2}, "agreement": "The 5 values agree on its sign. They span 27 kJ/mol, or 11% of ωB97M-V's.", "its_parts_kJ_per_mol": {"ωB97M-V electronic energy": 271.9, "spin–orbit shift": 0.0, "PBE0-D3(BJ) zero-point energy": -20.1, "heating to 298 K": 0.7}, "PBE0-D3(BJ)_entropy_at_298_K_J_per_mol_K": 8, "ωB97M-V_Gibbs_energy_at_1_bar_kJ_per_mol": {"298 K": 250, "500 K": 248, "700 K": 246}, "D3(BJ)_dispersion's_part_of_PBE0's_value_kJ_per_mol": 0.9}, "saddle_in_PBE0-D3(BJ)": {"imaginary_wavenumber_cm⁻¹": 1866, "breaking": [{"bond": "C–H", "length_Å": 1.389, "order": 0.42}, {"bond": "O–C", "length_Å": 1.889, "order": 0.45}], "forming": [{"bond": "O–H", "length_Å": 1.239, "order": 0.39}], "moving_hydrogen's_intrinsic_charge_e": 0.33, "centre's_intrinsic_charge_e": 1.26, "atoms_Å": "Zn 0.000 0.000 0.000; C 1.193 -0.029 -1.493; H 1.456 -1.055 -1.758; H 0.735 0.442 -2.364; H 2.115 0.508 -1.261; C -2.941 0.848 2.670; C -1.555 1.095 2.887; C -0.836 0.339 3.956; C -0.991 2.433 2.530; O -1.111 0.048 1.379; H -2.318 0.177 1.626; H -3.438 0.155 3.340; H -3.547 1.670 2.306; H -1.204 -0.683 4.019; H -1.029 0.832 4.915; H 0.241 0.321 3.792; H 0.089 2.400 2.387; H -1.200 3.124 3.353; H -1.464 2.829 1.633"}}, "rates": {"method": "Transition-state theory for this one path, with no tunnelling or recrossing. It's capped where the step or its reverse would outrun the collisions of hard spheres 5 Å across. It's the forward rate alone, in the high-pressure limit, so a small molecule at a reactor's pressure can be far slower, and a surface far faster. The rates aren't checked against measurements, and an error of 10 kJ/mol changes one 8-fold at 300 °C. The methods share their entropies, whose error can be tenfold too, and isn't in the spread.", "200 °C": {"log10_of_the_rate_per_s": {"ωB97M-V": -14.4, "PBE0-D3(BJ)": -13.6, "r²SCAN-D4": -12.0, "ωB97M(2)": -14.4, "CCSD(T)": -15.0}, "spread_across_methods_in_powers_of_ten": 2.9, "in_ωB97M-V": {"set_by": "the saddle", "ΔH_kJ_per_mol": 253, "log10_of_the_prefactor_of_exp(−ΔH/RT)_per_s": 13.5}}, "300 °C": {"log10_of_the_rate_per_s": {"ωB97M-V": -9.5, "PBE0-D3(BJ)": -8.8, "r²SCAN-D4": -7.5, "ωB97M(2)": -9.5, "CCSD(T)": -9.9}, "spread_across_methods_in_powers_of_ten": 2.4, "in_ωB97M-V": {"set_by": "the saddle", "ΔH_kJ_per_mol": 253, "log10_of_the_prefactor_of_exp(−ΔH/RT)_per_s": 13.6}}, "400 °C": {"log10_of_the_rate_per_s": {"ωB97M-V": -6.0, "PBE0-D3(BJ)": -5.4, "r²SCAN-D4": -4.3, "ωB97M(2)": -6.0, "CCSD(T)": -6.3}, "spread_across_methods_in_powers_of_ten": 2.1, "in_ωB97M-V": {"set_by": "the saddle", "ΔH_kJ_per_mol": 254, "log10_of_the_prefactor_of_exp(−ΔH/RT)_per_s": 13.7}}}, "species": [{"species": "ZnMe(OtBu)", "name": "(tert-butoxo)(methyl)zinc", "formula": "C5H12OZn", "spin": "singlet", "starts_relaxed": {"by the learned potential": 32, "by DFT, until clearly higher": 2}, "in_PBE0-D3(BJ)": {"bonds_to_the_centre": [{"ligand": "Me", "count": 1, "distances_Å": {"Zn–C": 1.905}, "bond_order": 0.67, "relaxed_force_constant_N_per_m": 244, "ligand's_intrinsic_charge_e": -0.52}, {"ligand": "OtBu", "count": 1, "distances_Å": {"Zn–O": 1.769}, "bond_order": 0.41, "relaxed_force_constant_N_per_m": 334, "ligand's_intrinsic_charge_e": -0.75}], "angles_degrees": {"C–Zn–O": [175]}, "centre's_charge_e": {"intrinsic": 1.27, "Bader": 0.99}, "dipole_moment_D": 1.27, "highest_filled_level_eV": -7.14, "orbital_gap_eV": 6.64, "zero_point_energy_kJ_per_mol": 421.8, "entropy_at_298_K_J_per_mol_K": 423, "strongest_harmonic_infrared_bands_[cm⁻¹,km/mol]": [[718, 60], [1016, 130], [1232, 148], [3103, 83], [3132, 66]], "atoms_Å": "Zn 0.000 0.000 0.000; C 0.531 -0.108 -1.827; H 0.807 -1.132 -2.085; H -0.285 0.200 -2.483; H 1.389 0.538 -2.020; C -2.720 0.612 1.756; C -1.337 0.815 2.366; C -1.353 0.407 3.834; C -0.921 2.277 2.237; O -0.396 -0.014 1.724; H -2.721 0.913 0.703; H -3.001 -0.441 1.812; H -3.481 1.203 2.270; H -1.632 -0.643 3.925; H -2.062 1.009 4.407; H -0.359 0.534 4.265; H 0.084 2.416 2.639; H -1.604 2.941 2.773; H -0.917 2.582 1.186"}}, {"species": "ZnMe(OH)", "name": "hydroxo(methyl)zinc", "formula": "CH4OZn", "spin": "singlet", "starts_relaxed": {"by the learned potential": 32, "by DFT, until clearly higher": 3}, "in_PBE0-D3(BJ)": {"bonds_to_the_centre": [{"ligand": "Me", "count": 1, "distances_Å": {"Zn–C": 1.905}, "bond_order": 0.67, "relaxed_force_constant_N_per_m": 245, "ligand's_intrinsic_charge_e": -0.52}, {"ligand": "OH", "count": 1, "distances_Å": {"Zn–O": 1.769}, "bond_order": 0.43, "relaxed_force_constant_N_per_m": 351, "ligand's_intrinsic_charge_e": -0.76}], "angles_degrees": {"C–Zn–O": [176]}, "centre's_charge_e": {"intrinsic": 1.28, "Bader": 0.99}, "dipole_moment_D": 1.83, "highest_filled_level_eV": -8.07, "orbital_gap_eV": 7.42, "zero_point_energy_kJ_per_mol": 126.5, "entropy_at_298_K_J_per_mol_K": 308, "strongest_harmonic_infrared_bands_[cm⁻¹,km/mol]": [[691, 77], [713, 67], [722, 29], [756, 56], [3934, 48]], "atoms_Å": "Zn 0.000 0.000 0.000; C 0.301 -1.876 -0.137; H -0.290 -2.297 -0.952; H 0.019 -2.383 0.787; H 1.354 -2.084 -0.336; O -0.361 1.731 0.031; H 0.122 2.260 0.665"}}, {"species": "Me2C=CH2", "name": "isobutene", "formula": "C4H8", "smiles": "C=C(C)C", "spin": "singlet"}], "run_times": ["search over shapes, conformers and spins, with the learned potential OrbMol-v2, 3 runs (7 to 19 atoms): 18 to 48 s each on 4 vCPUs (Intel Xeon).", "PBE0-D3(BJ) relaxations and vibrations, in the DFT code (19 atoms): 240 s on 8 vCPUs (AMD EPYC).", "single points in four functionals, with PBE0's charges and bond orders, in the DFT code, 2 runs (19 atoms): 86 to 90 s each on 8 vCPUs (AMD EPYC).", "PBE0-D3(BJ) relaxations and vibrations, in the DFT code, 2 runs (7 to 12 atoms): 16 to 71 s each on 4 vCPUs (AMD EPYC).", "single points in four functionals, with PBE0's charges and bond orders, in the DFT code, 2 runs (7 to 12 atoms): 22 to 53 s each on 4 vCPUs (AMD EPYC).", "CCSD(T) in a triple-zeta basis, and MP2 in a quadruple-zeta one, in the DFT code, 2 runs (19 atoms): 378 to 467 s each on 16 vCPUs (AMD EPYC).", "CCSD(T) in a triple-zeta basis, and MP2 in a quadruple-zeta one, in the DFT code, 2 runs (7 to 12 atoms): 13 to 16 s each on 8 vCPUs (AMD EPYC).", "search for the saddle point, with the learned potential OrbMol-v2 (19 atoms): 203 s on 4 vCPUs (AMD EPYC).", "PBE0-D3(BJ) saddle search and vibrations, in the DFT code (19 atoms): 83 s on 8 vCPUs (AMD EPYC)."]}